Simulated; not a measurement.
{"formula": "CaWO4", "space_group": "P2/c", "property": "surface energy and band edges", "of": {"face": "(0 1 0)", "termination": "2 O, with Ca at 0.60 Å beneath it as cut"}, "method": {"name": "r²SCAN on a slab, with HSE06 for the band edges that are marked so", "program": "dft", "known_error": "In our tests on ten faces, ionisation energies were on average 0.4 eV off in HSE06 and 0.8 in r²SCAN, and up to 1.1 and 1.7 too low (MgO), and seven faces' affinities 0.3 and 0.4 eV off on average, and up to 0.9 and 1.2; the surface energy is untested."}, "notes": ["The cut breaks 15.0 Ca–O (2.49 Å) bonds per nm², for the two new faces together.", "The slab is bare and stoichiometric. A learned potential (PET-OMat) chose its cut and starting positions, from which r²SCAN relaxed it, with its middle held. A reconstruction may have been missed.", "The values leave out spin–orbit coupling.", "The remaining notes are on the crystal's structure and ground state.", "In a wide-gap oxide of Ti, V, Nb, Ta, Mo or W, the gap in r²SCAN is typically 0 to 15% below the measured edge of absorption, by our tests."], "caution": "Some of these results are doubtful; see the notes after them.", "structure": {"cell": {"a": 5.161, "b": 5.713, "c": 5.189, "beta": 94.28}, "sites": [["Ca", "2e", 0, 0.2209, 0.25], ["W", "2f", 0.5, 0.6844, 0.25], ["O", "4g", 0.2647, 0.1157, 0.6121], ["O", "4g", 0.2901, 0.4169, 0.0164]], "relaxed_in": "r²SCAN", "starting_structure": "a guess, made by putting other elements into another crystal's structure, and relaxing or resizing it with learned potentials", "slab": {"atoms": 36, "thickness_A": 17.1, "surface_cell": {"a": 5.16, "b": 5.19, "gamma": 94.3}}}, "values": {"surface_energy_J_per_m2": 0.42, "ionisation_energy_eV": 7.49, "electron_affinity_eV": 3.63, "ionisation_energy_hse06_eV": 8.3, "electron_affinity_hse06_eV": 3.32, "gap_at_face_eV": 3.86, "tensile_surface_stress_averaged_over_directions_N_per_m": 0.3, "outer_atoms_move_out_from_slab_middle_A": {"O": 0.05}}, "ground_state": {"method": "r²SCAN", "program": "dft", "energy_above_hull_meV_per_atom": 33, "magnetic_order": "none"}, "notes_on_the_results": {"notes": ["The surface stress isn't converged with thickness: a thinner slab gives -0.1 N/m.", "The remaining notes are on the crystal's structure and ground state.", "The crystal lies 33 meV per atom above another structure of this formula, a measured one (COD 9009627) in space group I4_1/a."]}, "run_times": {"this_property": ["The learned potential PET-OMat, first guess at the structure, which DFT may not use (12 atoms): 12 s on 4 vCPUs (Intel Xeon).", "The learned potential PET-OMat, screening and relaxations of candidate slabs, 3 runs (at most 128 atoms): from 1.7 min (1 face) to 6.0 min (13 faces) on 16 vCPUs, summing to 9.7 min.", "r²SCAN relaxation in a fixed cell, 6 runs (cell with vacuum): from 12 s (36 atoms, 16 k-points, 7 steps) to 74 s (72 atoms, 9 k-points, 8 steps) on 16 vCPUs, summing to 3.6 min.", "r²SCAN single point, 7 runs: from 9 s (12 atoms, 80 k-points) to 39 s (36 atoms, 16 k-points, cell with vacuum) on 4 vCPUs (Intel Xeon), summing to 2.2 min.", "r²SCAN single point, 5 runs (cell with vacuum): from 13 s (36 atoms, 9 k-points) to 30 s (48 atoms, 16 k-points) on 16 vCPUs (Intel Xeon), summing to 1.8 min.", "r²SCAN single point with band energies, 3 runs (cell with vacuum): from 30 s (36 atoms, 16 k-points, bands at 38 k-points) to 65 s (72 atoms, 9 k-points, bands at 20 k-points) on 16 vCPUs (Intel Xeon), summing to 2.4 min.", "r²SCAN single point with band energies, 2 runs (12 atoms, bands at 1 k-point): 7 s (36 k-points) and 8 s (48 k-points) on 4 vCPUs (Intel Xeon).", "HSE06 single point with band energies (12 atoms, 36 k-points, bands at 4 k-points): 16 s on 16 vCPUs (Intel Xeon).", "HSE06 single point, 3 runs (cell with vacuum): from 22 s (24 atoms, 9 k-points) to 56 s (36 atoms, 9 k-points) on 16 vCPUs, summing to 1.8 min.", "Together these used 5.4 vCPU-hours.", "These runs were for 3 cuts of its faces together."]}}